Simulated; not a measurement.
{"series": "XPS lines: the O vacancy in a stack of monoclinic HfO₂(001) on amorphous SiO₂, by its depth at interface 2, monoclinic HfO₂(001) over amorphous SiO₂", "what_changes": "its depth. The atom with the hole differs too, as each member says", "about": "These values are gathered from the members' own records, and the series may have further members that aren't given here. A pair of members is compared in the methods that have both. The methods disagree on it if two put it in opposite orders, each by more than any stated margin, and it's otherwise too close to tell if one is within that margin. Signs are counted likewise. A percentage is null where the mean size is within the margin. Agreement between methods doesn't show that they're right.", "quantities": [{"quantity": "the change that the defect makes in an atom's O 1s binding energy, in eV, with the defect in charge +2", "methods_and_checks": ["XPS binding energies by ΔSCF in VASP 6.6.1, with plane waves to 420 eV and PAW potentials, in the screened hybrid HSE06, the meta-GGA r²SCAN and the GGA PBEsol, each self-consistent. A binding energy is the total energy with one core electron taken from one atom, less the ground state's, with the atoms held. The valence electrons relax about the hole. The hole is spherical and has no spin, and the other core electrons are frozen, so there are no multiplets, spin–orbit splittings, satellites or widths. The structures were relaxed beforehand in our DFT code's HSE06. The runs have the one k-point (¼, ¼, ¼). The electron leaves the cell, and the hole's periodic images are removed by this study's own solution of Komsa and Pasquarello's model, with the layers' calculated optical permittivities. That leaves a lone hole at its nearest interface, with the thick layer on each side going on for ever, and with any layer of under 8.5 Å between them as it is. No layer has free carriers. The defect has the lowest form that a search found near its site, from starts that were built by rule or proposed by learned potentials. It's named as it was built, and its bonds show what it became. Only a few of the added and near atoms have a hole. Most near ones were picked for a bond to an added atom or for the largest change of their potential in our DFT code, so they aren't typical. Each charge has the spin that a search for lower electronic states found in our DFT code, and keeps it with the hole. Of the charges that stayed at the defect, those given are up to three that HSE06 has lowest as the Fermi level crosses the gap of monoclinic HfO₂, with the one at its top, and the neutral one of a bare O vacancy. None under −4 was tried, and those over +4 only for some impurities and added protons. The defect's own images are removed by that model too, with static permittivities, and its cell is lined up with the clean stack at the far atoms. Each binding energy is calculated as a difference from the same line in a gas, and put on an absolute scale by the measured O 1s at 539.9 eV in H₂O (as given in Huang, J. Chem. Theory Comput., 20, 7990, 2024). A shift uses no measured value. The valence edge of monoclinic HfO₂ is its bulk's, at the layer's middle in the clean stack, in each functional's own bands, and a crystal's includes spin–orbit coupling. Its distance from this cell's last filled level is our DFT code's, with r²SCAN's for PBEsol. A measurement from the Fermi level is higher by that level's height over the edge. Against measurements, this study's HSE06 values (r²SCAN's at metals) were off on average by 0.32 eV (28.4%) in 55 shifts of atoms at interfaces or defects (with the right sign in 50 of the 51 of 0.3 eV or more), 0.33 eV (12.1%) in 16 shifts between layers (with the right sign in 16 of the 16 of 0.3 eV or more) and 0.42 eV (42% of a typical shift of 1 eV) in 38 lines counted from another element's or from a metal's Fermi level. Our marks are 25% with nine right signs in ten for each of the first two groups, and 0.5 eV for the third. By those, the first misses. Without GeO₂'s values, whose miss led us to change Ge's PAW file, the first group was 0.29 eV (26.6%) off, and the first misses. 49 more measured values have no calculated one. A measured peak's assignment to a bonding is itself often inferred, and some were measured on another shell, as Ga's and Ge's 3d. Of the shifts in the first two groups, O's 12 were 0.50 eV (32.1%) off. As a test of the frozen core, HSE06's shifts between gas molecules were set against all-electron ΔSCF in PySCF: O 1s was, on average over 15 shifts, 0.02 eV (1%) off. Each value is one atom's, in one small model, and atoms of one bonding differ by a few tenths of an eV in a glass. The core is frozen but for the hole."], "members": [{"member": "a vacancy of O (built at O247), 6.2 Å into the amorphous SiO₂ from interface 2: O216, 4.3 Å from the defect's centre, with bonds to two Si", "note": "With the defect in charge +2, O216 lies 1.7 Å from its own site in the clean stack; 4 bonds beyond the defect's own atoms have formed or broken, so the changes include a rearrangement of the stack.", "HSE06": 0.94, "r²SCAN": 0.96, "PBEsol": 0.94}, {"member": "a vacancy of O (built at O198), 4.6 Å into the amorphous SiO₂ from interface 2: O134, 2.2 Å from the defect's centre, with bonds to three Si", "HSE06": 3.26, "r²SCAN": 3.18, "PBEsol": 3.07}, {"member": "a vacancy of O (built at O132), 3.5 Å into the amorphous SiO₂ from interface 2: O150, 4.0 Å from the defect's centre, with bonds to three Si", "note": "With the defect in charge +2, Si188 lies 1.7 Å from its own site in the clean stack; 5 bonds beyond the defect's own atoms have formed or broken, so the changes include a rearrangement of the stack.", "HSE06": 2.61, "r²SCAN": 2.56, "PBEsol": 2.47}, {"member": "a vacancy of O (built at O229), 1.9 Å into the amorphous SiO₂ from interface 2: O212, 4.4 Å from the defect's centre, with bonds to two Si and one Hf", "note": "With the defect in charge +2, 4 bonds beyond the defect's own atoms have formed or broken, so the changes include a rearrangement of the stack.", "HSE06": 2.16, "r²SCAN": 2.12, "PBEsol": 1.99}, {"member": "a vacancy of O (built at O139), 0.6 Å into the amorphous SiO₂ from interface 2: O137, 1.6 Å from the defect's centre, with bonds to two Si and one Hf", "note": "With the defect in charge +2, O137 lies 1.3 Å from its own site in the clean stack.", "HSE06": 2.75, "r²SCAN": 2.72, "PBEsol": 2.56}, {"member": "a vacancy of O (built at O212), 0.5 Å into the monoclinic HfO₂ from interface 2: O195, 5.0 Å from the defect's centre, with bonds to three Si", "note": "With the defect in charge +2, Si187 lies 1.5 Å from its own site in the clean stack. Going by the potential at this atom in our DFT code's HSE06, a cell of twice the area would add +0.12 eV to its line.", "HSE06": 2.6, "r²SCAN": 2.55, "PBEsol": 2.41}, {"member": "a vacancy of O (built at O212), 0.5 Å into the monoclinic HfO₂ from interface 2: O234, 2.1 Å from the defect's centre, with bonds to two Hf and one Si", "note": "With the defect in charge +2, Si187 lies 1.5 Å from its own site in the clean stack.", "HSE06": 1.0, "r²SCAN": 0.98, "PBEsol": 0.88}, {"member": "a vacancy of O (built at O131), 0.8 Å into the monoclinic HfO₂ from interface 2: O120, 3.1 Å from the defect's centre, with bonds to four Hf", "PBEsol": 0.8}, {"member": "a vacancy of O (built at O126), 1.8 Å into the monoclinic HfO₂ from interface 2: O203, 1.5 Å from the defect's centre, with bonds to two Hf and one Si", "note": "With the defect in charge +2, O203 lies 1.7 Å from its own site in the clean stack.", "HSE06": 1.83, "r²SCAN": 1.77, "PBEsol": 1.63}, {"member": "a vacancy of O (built at O126), 1.8 Å into the monoclinic HfO₂ from interface 2: O212, 3.1 Å from the defect's centre, with bonds to two Hf and one Si", "note": "With the defect in charge +2, O203 lies 1.7 Å from its own site in the clean stack.", "HSE06": 0.52, "r²SCAN": 0.51, "PBEsol": 0.47}, {"member": "a vacancy of O (built at O126), 1.8 Å into the monoclinic HfO₂ from interface 2: O95, 2.2 Å from the defect's centre, with bonds to three Hf", "note": "With the defect in charge +2, O203 lies 1.7 Å from its own site in the clean stack.", "HSE06": 0.79, "r²SCAN": 0.77, "PBEsol": 0.7}, {"member": "a vacancy of O (built at O120), 2.6 Å into the monoclinic HfO₂ from interface 2: O209, 2.1 Å from the defect's centre, with bonds to two Hf and one Si", "HSE06": 1.4, "r²SCAN": 1.37, "PBEsol": 1.25}, {"member": "a vacancy of O (built at O99), 3.5 Å into the monoclinic HfO₂ from interface 2: O103, 3.0 Å from the defect's centre, with bonds to four Hf", "note": "With the defect in charge +2, the defect has rebonded, and left the site at which it was built; O131 lies 2.5 Å from its own site in the clean stack; O131 has moved onto the site of O99.", "HSE06": 1.31, "r²SCAN": 1.28, "PBEsol": 1.22}, {"member": "a vacancy of O (built at O99), 3.5 Å into the monoclinic HfO₂ from interface 2: O119, 2.6 Å from the defect's centre, with bonds to four Hf", "note": "With the defect in charge +2, the defect has rebonded, and left the site at which it was built; O131 lies 2.5 Å from its own site in the clean stack; O131 has moved onto the site of O99.", "HSE06": 0.74, "r²SCAN": 0.7, "PBEsol": 0.64}, {"member": "a vacancy of O (built at O99), 3.5 Å into the monoclinic HfO₂ from interface 2: O131, 0.4 Å from the defect's centre, with bonds to three Hf", "note": "With the defect in charge +2, the defect has rebonded, and left the site at which it was built; O131 lies 2.5 Å from its own site in the clean stack; O131 has moved onto the site of O99.", "HSE06": 1.22, "r²SCAN": 1.13, "PBEsol": 1.06}, {"member": "a vacancy of O (built at O51), 5.9 Å into the monoclinic HfO₂ from interface 2: O76, 2.1 Å from the defect's centre, with bonds to four Hf", "HSE06": 0.91, "r²SCAN": 0.88, "PBEsol": 0.78}]}, {"quantity": "the change that the defect makes in an atom's O 1s binding energy, in eV, with the defect in charge 0", "methods_and_checks": ["XPS binding energies by ΔSCF in VASP 6.6.1, with plane waves to 420 eV and PAW potentials, in the screened hybrid HSE06, the meta-GGA r²SCAN and the GGA PBEsol, each self-consistent. A binding energy is the total energy with one core electron taken from one atom, less the ground state's, with the atoms held. The valence electrons relax about the hole. The hole is spherical and has no spin, and the other core electrons are frozen, so there are no multiplets, spin–orbit splittings, satellites or widths. The structures were relaxed beforehand in our DFT code's HSE06. The runs have the one k-point (¼, ¼, ¼). The electron leaves the cell, and the hole's periodic images are removed by this study's own solution of Komsa and Pasquarello's model, with the layers' calculated optical permittivities. That leaves a lone hole at its nearest interface, with the thick layer on each side going on for ever, and with any layer of under 8.5 Å between them as it is. No layer has free carriers. The defect has the lowest form that a search found near its site, from starts that were built by rule or proposed by learned potentials. It's named as it was built, and its bonds show what it became. Only a few of the added and near atoms have a hole. Most near ones were picked for a bond to an added atom or for the largest change of their potential in our DFT code, so they aren't typical. Each charge has the spin that a search for lower electronic states found in our DFT code, and keeps it with the hole. Of the charges that stayed at the defect, those given are up to three that HSE06 has lowest as the Fermi level crosses the gap of monoclinic HfO₂, with the one at its top, and the neutral one of a bare O vacancy. None under −4 was tried, and those over +4 only for some impurities and added protons. The defect's own images are removed by that model too, with static permittivities, and its cell is lined up with the clean stack at the far atoms. Each binding energy is calculated as a difference from the same line in a gas, and put on an absolute scale by the measured O 1s at 539.9 eV in H₂O (as given in Huang, J. Chem. Theory Comput., 20, 7990, 2024). A shift uses no measured value. The valence edge of monoclinic HfO₂ is its bulk's, at the layer's middle in the clean stack, in each functional's own bands, and a crystal's includes spin–orbit coupling. Its distance from this cell's last filled level is our DFT code's, with r²SCAN's for PBEsol. A measurement from the Fermi level is higher by that level's height over the edge. Against measurements, this study's HSE06 values (r²SCAN's at metals) were off on average by 0.32 eV (28.4%) in 55 shifts of atoms at interfaces or defects (with the right sign in 50 of the 51 of 0.3 eV or more), 0.33 eV (12.1%) in 16 shifts between layers (with the right sign in 16 of the 16 of 0.3 eV or more) and 0.42 eV (42% of a typical shift of 1 eV) in 38 lines counted from another element's or from a metal's Fermi level. Our marks are 25% with nine right signs in ten for each of the first two groups, and 0.5 eV for the third. By those, the first misses. Without GeO₂'s values, whose miss led us to change Ge's PAW file, the first group was 0.29 eV (26.6%) off, and the first misses. 49 more measured values have no calculated one. A measured peak's assignment to a bonding is itself often inferred, and some were measured on another shell, as Ga's and Ge's 3d. Of the shifts in the first two groups, O's 12 were 0.50 eV (32.1%) off. As a test of the frozen core, HSE06's shifts between gas molecules were set against all-electron ΔSCF in PySCF: O 1s was, on average over 15 shifts, 0.02 eV (1%) off. Each value is one atom's, in one small model, and atoms of one bonding differ by a few tenths of an eV in a glass. The core is frozen but for the hole."], "members": [{"member": "a vacancy of O (built at O247), 6.2 Å into the amorphous SiO₂ from interface 2: O216, 5.3 Å from the defect's centre, with bonds to two Si", "HSE06": -0.02, "r²SCAN": -0.02, "PBEsol": -0.02}, {"member": "a vacancy of O (built at O198), 4.6 Å into the amorphous SiO₂ from interface 2: O134, 3.4 Å from the defect's centre, with bonds to two Si", "HSE06": 0.02, "r²SCAN": 0.01, "PBEsol": 0.01}, {"member": "a vacancy of O (built at O132), 3.5 Å into the amorphous SiO₂ from interface 2: O150, 4.8 Å from the defect's centre, with bonds to two Si", "HSE06": -0.08, "r²SCAN": -0.08, "PBEsol": -0.07}, {"member": "a vacancy of O (built at O229), 1.9 Å into the amorphous SiO₂ from interface 2: O212, 5.3 Å from the defect's centre, with bonds to two Hf and one Si", "HSE06": -0.05, "r²SCAN": -0.05, "PBEsol": -0.04}, {"member": "a vacancy of O (built at O139), 0.6 Å into the amorphous SiO₂ from interface 2: O137, 2.8 Å from the defect's centre, with bonds to two Hf and one Si", "HSE06": -0.06, "r²SCAN": -0.06, "PBEsol": -0.06}, {"member": "a vacancy of O (built at O212), 0.5 Å into the monoclinic HfO₂ from interface 2: O195, 5.4 Å from the defect's centre, with bonds to two Si", "HSE06": -0.26, "r²SCAN": -0.25, "PBEsol": -0.23}, {"member": "a vacancy of O (built at O212), 0.5 Å into the monoclinic HfO₂ from interface 2: O234, 2.4 Å from the defect's centre, with bonds to two Hf and one Si", "HSE06": 0.03, "r²SCAN": 0.02, "PBEsol": 0.0}, {"member": "a vacancy of O (built at O131), 0.8 Å into the monoclinic HfO₂ from interface 2: O120, 3.1 Å from the defect's centre, with bonds to four Hf", "HSE06": 0.01, "r²SCAN": 0.02, "PBEsol": 0.03}, {"member": "a vacancy of O (built at O126), 1.8 Å into the monoclinic HfO₂ from interface 2: O203, 2.8 Å from the defect's centre, with bonds to one Hf and one Si", "HSE06": -0.09, "r²SCAN": -0.07, "PBEsol": -0.05}, {"member": "a vacancy of O (built at O126), 1.8 Å into the monoclinic HfO₂ from interface 2: O212, 3.0 Å from the defect's centre, with bonds to two Hf and one Si", "HSE06": -0.06, "r²SCAN": -0.05, "PBEsol": -0.04}, {"member": "a vacancy of O (built at O126), 1.8 Å into the monoclinic HfO₂ from interface 2: O95, 2.5 Å from the defect's centre, with bonds to three Hf", "HSE06": 0.09, "r²SCAN": 0.09, "PBEsol": 0.1}, {"member": "a vacancy of O (built at O120), 2.6 Å into the monoclinic HfO₂ from interface 2: O209, 2.4 Å from the defect's centre, with bonds to two Hf and one Si", "HSE06": 0.07, "r²SCAN": 0.08, "PBEsol": 0.09}, {"member": "a vacancy of O (built at O99), 3.5 Å into the monoclinic HfO₂ from interface 2: O103, 3.0 Å from the defect's centre, with bonds to four Hf", "HSE06": -0.08, "r²SCAN": -0.07, "PBEsol": -0.06}, {"member": "a vacancy of O (built at O99), 3.5 Å into the monoclinic HfO₂ from interface 2: O119, 2.5 Å from the defect's centre, with bonds to four Hf", "HSE06": 0.12, "r²SCAN": 0.13, "PBEsol": 0.14}, {"member": "a vacancy of O (built at O99), 3.5 Å into the monoclinic HfO₂ from interface 2: O131, 2.7 Å from the defect's centre, with bonds to two Hf", "HSE06": -0.06, "r²SCAN": -0.05, "PBEsol": -0.03}, {"member": "a vacancy of O (built at O51), 5.9 Å into the monoclinic HfO₂ from interface 2: O76, 2.5 Å from the defect's centre, with bonds to four Hf", "HSE06": 0.07, "r²SCAN": 0.08, "PBEsol": 0.09}], "agreement": {"margin": 0.1, "all methods": {"on_each_member's_sign": {"agree": 2, "disagree": 0, "too_close_to_tell": 14}, "on_each_pair's_order": {"agree": 46, "disagree": 0, "too_close_to_tell": 74}}, "r²SCAN against HSE06": {"on_each_member's_sign": {"agree": 2, "disagree": 0, "too_close_to_tell": 14}, "on_each_pair's_order": {"agree": 46, "disagree": 0, "too_close_to_tell": 74}, "mean_difference": 0.005, "mean_absolute_difference_as_percent_of_the_mean_size": null, "mean_absolute_difference_in_changes_between_members_as_percent_of_their_mean_size": 8.6}, "PBEsol against HSE06": {"on_each_member's_sign": {"agree": 2, "disagree": 0, "too_close_to_tell": 14}, "on_each_pair's_order": {"agree": 46, "disagree": 0, "too_close_to_tell": 74}, "mean_difference": 0.0131, "mean_absolute_difference_as_percent_of_the_mean_size": null, "mean_absolute_difference_in_changes_between_members_as_percent_of_their_mean_size": 18.1}}}, {"quantity": "the change that the defect makes in an atom's Si 2p binding energy, in eV, with the defect in charge 0", "methods_and_checks": ["XPS binding energies by ΔSCF in VASP 6.6.1, with plane waves to 420 eV and PAW potentials, in the screened hybrid HSE06, the meta-GGA r²SCAN and the GGA PBEsol, each self-consistent. A binding energy is the total energy with one core electron taken from one atom, less the ground state's, with the atoms held. The valence electrons relax about the hole. The hole is spherical and has no spin, and the other core electrons are frozen, so there are no multiplets, spin–orbit splittings, satellites or widths. The structures were relaxed beforehand in our DFT code's HSE06. The runs have the one k-point (¼, ¼, ¼). The electron leaves the cell, and the hole's periodic images are removed by this study's own solution of Komsa and Pasquarello's model, with the layers' calculated optical permittivities. That leaves a lone hole at its nearest interface, with the thick layer on each side going on for ever, and with any layer of under 8.5 Å between them as it is. No layer has free carriers. The defect has the lowest form that a search found near its site, from starts that were built by rule or proposed by learned potentials. It's named as it was built, and its bonds show what it became. Only a few of the added and near atoms have a hole. Most near ones were picked for a bond to an added atom or for the largest change of their potential in our DFT code, so they aren't typical. Each charge has the spin that a search for lower electronic states found in our DFT code, and keeps it with the hole. Of the charges that stayed at the defect, those given are up to three that HSE06 has lowest as the Fermi level crosses the gap of monoclinic HfO₂, with the one at its top, and the neutral one of a bare O vacancy. None under −4 was tried, and those over +4 only for some impurities and added protons. The defect's own images are removed by that model too, with static permittivities, and its cell is lined up with the clean stack at the far atoms. Each binding energy is calculated as a difference from the same line in a gas, and put on an absolute scale by the measured Si 2p at 107.3 eV in SiH₄ (as given in Ozaki, arXiv:1607.05544, 2016). A shift uses no measured value. The valence edge of monoclinic HfO₂ is its bulk's, at the layer's middle in the clean stack, in each functional's own bands, and a crystal's includes spin–orbit coupling. Its distance from this cell's last filled level is our DFT code's, with r²SCAN's for PBEsol. A measurement from the Fermi level is higher by that level's height over the edge. Against measurements, this study's HSE06 values (r²SCAN's at metals) were off on average by 0.32 eV (28.4%) in 55 shifts of atoms at interfaces or defects (with the right sign in 50 of the 51 of 0.3 eV or more), 0.33 eV (12.1%) in 16 shifts between layers (with the right sign in 16 of the 16 of 0.3 eV or more) and 0.42 eV (42% of a typical shift of 1 eV) in 38 lines counted from another element's or from a metal's Fermi level. Our marks are 25% with nine right signs in ten for each of the first two groups, and 0.5 eV for the third. By those, the first misses. Without GeO₂'s values, whose miss led us to change Ge's PAW file, the first group was 0.29 eV (26.6%) off, and the first misses. 49 more measured values have no calculated one. A measured peak's assignment to a bonding is itself often inferred, and some were measured on another shell, as Ga's and Ge's 3d. Of the shifts in the first two groups, Si's 36 were 0.20 eV (10.8%) off. As a test of the frozen core, HSE06's shifts between gas molecules were set against all-electron ΔSCF in PySCF: Si 2p was, on average over 5 shifts, 0.26 eV (12%) too large. Each value is one atom's, in one small model, and atoms of one bonding differ by a few tenths of an eV in a glass. The core is frozen but for the hole."], "members": [{"member": "a vacancy of O (built at O247), 6.2 Å into the amorphous SiO₂ from interface 2: Si158, 1.4 Å from the defect's centre, with bonds to three O and one Si", "HSE06": -0.7, "r²SCAN": -0.75, "PBEsol": -0.65}, {"member": "a vacancy of O (built at O247), 6.2 Å into the amorphous SiO₂ from interface 2: Si174, 1.4 Å from the defect's centre, with bonds to three O and one Si", "HSE06": -0.68, "r²SCAN": -0.73, "PBEsol": -0.63}, {"member": "a vacancy of O (built at O198), 4.6 Å into the amorphous SiO₂ from interface 2: Si156, 1.3 Å from the defect's centre, with bonds to three O and one Si", "HSE06": -0.74, "r²SCAN": -0.79, "PBEsol": -0.69}, {"member": "a vacancy of O (built at O198), 4.6 Å into the amorphous SiO₂ from interface 2: Si168, 1.4 Å from the defect's centre, with bonds to three O and one Si", "HSE06": -0.7, "r²SCAN": -0.75, "PBEsol": -0.66}, {"member": "a vacancy of O (built at O132), 3.5 Å into the amorphous SiO₂ from interface 2: Si156, 1.4 Å from the defect's centre, with bonds to three O and one Si", "HSE06": -0.65, "r²SCAN": -0.7, "PBEsol": -0.61}, {"member": "a vacancy of O (built at O132), 3.5 Å into the amorphous SiO₂ from interface 2: Si188, 1.6 Å from the defect's centre, with bonds to three O and one Si", "HSE06": -0.59, "r²SCAN": -0.63, "PBEsol": -0.54}, {"member": "a vacancy of O (built at O229), 1.9 Å into the amorphous SiO₂ from interface 2: Si172, 1.4 Å from the defect's centre, with bonds to three O and one Si", "HSE06": -0.54, "r²SCAN": -0.59, "PBEsol": -0.5}, {"member": "a vacancy of O (built at O229), 1.9 Å into the amorphous SiO₂ from interface 2: Si181, 1.4 Å from the defect's centre, with bonds to three O and one Si", "HSE06": -0.53, "r²SCAN": -0.58, "PBEsol": -0.5}, {"member": "a vacancy of O (built at O139), 0.6 Å into the amorphous SiO₂ from interface 2: Si172, 1.3 Å from the defect's centre, with bonds to three O and one Hf", "HSE06": -1.32, "r²SCAN": -1.37, "PBEsol": -1.19}, {"member": "a vacancy of O (built at O212), 0.5 Å into the monoclinic HfO₂ from interface 2: Si187, 1.7 Å from the defect's centre, with bonds to three O and one Hf", "HSE06": -1.83, "r²SCAN": -1.87, "PBEsol": -1.68}], "agreement": {"margin": 0.1, "all methods": {"on_each_member's_sign": {"agree": 10, "disagree": 0}, "on_each_pair's_order": {"agree": 30, "disagree": 0, "too_close_to_tell": 15}}, "r²SCAN against HSE06": {"on_each_member's_sign": {"agree": 10, "disagree": 0}, "on_each_pair's_order": {"agree": 30, "disagree": 0, "too_close_to_tell": 15}, "mean_difference": -0.048, "mean_absolute_difference_as_percent_of_the_mean_size": 5.8, "mean_absolute_difference_in_changes_between_members_as_percent_of_their_mean_size": 0.9}, "PBEsol against HSE06": {"on_each_member's_sign": {"agree": 10, "disagree": 0}, "on_each_pair's_order": {"agree": 30, "disagree": 0, "too_close_to_tell": 15}, "mean_difference": 0.063, "mean_absolute_difference_as_percent_of_the_mean_size": 7.6, "mean_absolute_difference_in_changes_between_members_as_percent_of_their_mean_size": 9.9}}}, {"quantity": "the change that the defect makes in an atom's Si 2p binding energy, in eV, with the defect in charge +2", "methods_and_checks": ["XPS binding energies by ΔSCF in VASP 6.6.1, with plane waves to 420 eV and PAW potentials, in the screened hybrid HSE06, the meta-GGA r²SCAN and the GGA PBEsol, each self-consistent. A binding energy is the total energy with one core electron taken from one atom, less the ground state's, with the atoms held. The valence electrons relax about the hole. The hole is spherical and has no spin, and the other core electrons are frozen, so there are no multiplets, spin–orbit splittings, satellites or widths. The structures were relaxed beforehand in our DFT code's HSE06. The runs have the one k-point (¼, ¼, ¼). The electron leaves the cell, and the hole's periodic images are removed by this study's own solution of Komsa and Pasquarello's model, with the layers' calculated optical permittivities. That leaves a lone hole at its nearest interface, with the thick layer on each side going on for ever, and with any layer of under 8.5 Å between them as it is. No layer has free carriers. The defect has the lowest form that a search found near its site, from starts that were built by rule or proposed by learned potentials. It's named as it was built, and its bonds show what it became. Only a few of the added and near atoms have a hole. Most near ones were picked for a bond to an added atom or for the largest change of their potential in our DFT code, so they aren't typical. Each charge has the spin that a search for lower electronic states found in our DFT code, and keeps it with the hole. Of the charges that stayed at the defect, those given are up to three that HSE06 has lowest as the Fermi level crosses the gap of monoclinic HfO₂, with the one at its top, and the neutral one of a bare O vacancy. None under −4 was tried, and those over +4 only for some impurities and added protons. The defect's own images are removed by that model too, with static permittivities, and its cell is lined up with the clean stack at the far atoms. Each binding energy is calculated as a difference from the same line in a gas, and put on an absolute scale by the measured Si 2p at 107.3 eV in SiH₄ (as given in Ozaki, arXiv:1607.05544, 2016). A shift uses no measured value. The valence edge of monoclinic HfO₂ is its bulk's, at the layer's middle in the clean stack, in each functional's own bands, and a crystal's includes spin–orbit coupling. Its distance from this cell's last filled level is our DFT code's, with r²SCAN's for PBEsol. A measurement from the Fermi level is higher by that level's height over the edge. Against measurements, this study's HSE06 values (r²SCAN's at metals) were off on average by 0.32 eV (28.4%) in 55 shifts of atoms at interfaces or defects (with the right sign in 50 of the 51 of 0.3 eV or more), 0.33 eV (12.1%) in 16 shifts between layers (with the right sign in 16 of the 16 of 0.3 eV or more) and 0.42 eV (42% of a typical shift of 1 eV) in 38 lines counted from another element's or from a metal's Fermi level. Our marks are 25% with nine right signs in ten for each of the first two groups, and 0.5 eV for the third. By those, the first misses. Without GeO₂'s values, whose miss led us to change Ge's PAW file, the first group was 0.29 eV (26.6%) off, and the first misses. 49 more measured values have no calculated one. A measured peak's assignment to a bonding is itself often inferred, and some were measured on another shell, as Ga's and Ge's 3d. Of the shifts in the first two groups, Si's 36 were 0.20 eV (10.8%) off. As a test of the frozen core, HSE06's shifts between gas molecules were set against all-electron ΔSCF in PySCF: Si 2p was, on average over 5 shifts, 0.26 eV (12%) too large. Each value is one atom's, in one small model, and atoms of one bonding differ by a few tenths of an eV in a glass. The core is frozen but for the hole."], "members": [{"member": "a vacancy of O (built at O247), 6.2 Å into the amorphous SiO₂ from interface 2: Si158, 2.1 Å from the defect's centre, with bonds to three O", "note": "With the defect in charge +2, O216 lies 1.7 Å from its own site in the clean stack; 4 bonds beyond the defect's own atoms have formed or broken, so the changes include a rearrangement of the stack.", "HSE06": 2.87}, {"member": "a vacancy of O (built at O247), 6.2 Å into the amorphous SiO₂ from interface 2: Si174, 2.7 Å from the defect's centre, with bonds to four O", "note": "With the defect in charge +2, O216 lies 1.7 Å from its own site in the clean stack; 4 bonds beyond the defect's own atoms have formed or broken, so the changes include a rearrangement of the stack.", "HSE06": 1.1, "r²SCAN": 1.08, "PBEsol": 1.03}, {"member": "a vacancy of O (built at O198), 4.6 Å into the amorphous SiO₂ from interface 2: Si168, 1.7 Å from the defect's centre, with bonds to four O", "HSE06": 2.39, "r²SCAN": 2.32, "PBEsol": 2.21}, {"member": "a vacancy of O (built at O132), 3.5 Å into the amorphous SiO₂ from interface 2: Si156, 2.2 Å from the defect's centre, with bonds to four O", "note": "With the defect in charge +2, Si188 lies 1.7 Å from its own site in the clean stack; 5 bonds beyond the defect's own atoms have formed or broken, so the changes include a rearrangement of the stack.", "HSE06": 2.17, "r²SCAN": 2.12, "PBEsol": 2.04}, {"member": "a vacancy of O (built at O132), 3.5 Å into the amorphous SiO₂ from interface 2: Si188, 3.2 Å from the defect's centre, with bonds to four O", "note": "With the defect in charge +2, Si188 lies 1.7 Å from its own site in the clean stack; 5 bonds beyond the defect's own atoms have formed or broken, so the changes include a rearrangement of the stack.", "HSE06": 1.53, "r²SCAN": 1.47}, {"member": "a vacancy of O (built at O229), 1.9 Å into the amorphous SiO₂ from interface 2: Si172, 2.6 Å from the defect's centre, with bonds to four O", "note": "With the defect in charge +2, 4 bonds beyond the defect's own atoms have formed or broken, so the changes include a rearrangement of the stack. Going by the potential at this atom in our DFT code's HSE06, a cell of twice the area would add -0.23 eV to its line.", "HSE06": 0.68, "r²SCAN": 0.66, "PBEsol": 0.61}, {"member": "a vacancy of O (built at O229), 1.9 Å into the amorphous SiO₂ from interface 2: Si181, 2.6 Å from the defect's centre, with bonds to four O", "note": "With the defect in charge +2, 4 bonds beyond the defect's own atoms have formed or broken, so the changes include a rearrangement of the stack.", "HSE06": 1.35, "r²SCAN": 1.3, "PBEsol": 1.21}, {"member": "a vacancy of O (built at O139), 0.6 Å into the amorphous SiO₂ from interface 2: Si172, 1.8 Å from the defect's centre, with bonds to four O", "note": "With the defect in charge +2, O137 lies 1.3 Å from its own site in the clean stack.", "HSE06": 1.7, "r²SCAN": 1.66}, {"member": "a vacancy of O (built at O212), 0.5 Å into the monoclinic HfO₂ from interface 2: Si187, 3.2 Å from the defect's centre, with bonds to four O", "note": "With the defect in charge +2, Si187 lies 1.5 Å from its own site in the clean stack.", "HSE06": 1.18, "r²SCAN": 1.15, "PBEsol": 1.08}]}, {"quantity": "the change that the defect makes in an atom's Hf 4f binding energy, in eV, with the defect in charge −1", "methods_and_checks": ["XPS binding energies by ΔSCF in VASP 6.6.1, with plane waves to 420 eV and PAW potentials, in the screened hybrid HSE06, the meta-GGA r²SCAN and the GGA PBEsol, each self-consistent. A binding energy is the total energy with one core electron taken from one atom, less the ground state's, with the atoms held. The valence electrons relax about the hole. The hole is spherical and has no spin, and the other core electrons are frozen, so there are no multiplets, spin–orbit splittings, satellites or widths. The structures were relaxed beforehand in our DFT code's HSE06. The runs have the one k-point (¼, ¼, ¼). The electron leaves the cell, and the hole's periodic images are removed by this study's own solution of Komsa and Pasquarello's model, with the layers' calculated optical permittivities. That leaves a lone hole at its nearest interface, with the thick layer on each side going on for ever, and with any layer of under 8.5 Å between them as it is. No layer has free carriers. The defect has the lowest form that a search found near its site, from starts that were built by rule or proposed by learned potentials. It's named as it was built, and its bonds show what it became. Only a few of the added and near atoms have a hole. Most near ones were picked for a bond to an added atom or for the largest change of their potential in our DFT code, so they aren't typical. Each charge has the spin that a search for lower electronic states found in our DFT code, and keeps it with the hole. Of the charges that stayed at the defect, those given are up to three that HSE06 has lowest as the Fermi level crosses the gap of monoclinic HfO₂, with the one at its top, and the neutral one of a bare O vacancy. None under −4 was tried, and those over +4 only for some impurities and added protons. The defect's own images are removed by that model too, with static permittivities, and its cell is lined up with the clean stack at the far atoms. Each binding energy is calculated as a difference from the same line in a gas. A shift uses no measured value. The valence edge of monoclinic HfO₂ is its bulk's, at the layer's middle in the clean stack, in each functional's own bands, and a crystal's includes spin–orbit coupling. Its distance from this cell's last filled level is our DFT code's, with r²SCAN's for PBEsol. A measurement from the Fermi level is higher by that level's height over the edge. Against measurements, this study's HSE06 values (r²SCAN's at metals) were off on average by 0.32 eV (28.4%) in 55 shifts of atoms at interfaces or defects (with the right sign in 50 of the 51 of 0.3 eV or more), 0.33 eV (12.1%) in 16 shifts between layers (with the right sign in 16 of the 16 of 0.3 eV or more) and 0.42 eV (42% of a typical shift of 1 eV) in 38 lines counted from another element's or from a metal's Fermi level. Our marks are 25% with nine right signs in ten for each of the first two groups, and 0.5 eV for the third. By those, the first misses. Without GeO₂'s values, whose miss led us to change Ge's PAW file, the first group was 0.29 eV (26.6%) off, and the first misses. 49 more measured values have no calculated one. A measured peak's assignment to a bonding is itself often inferred, and some were measured on another shell, as Ga's and Ge's 3d. As a test of the frozen core, HSE06's shifts between gas molecules were set against all-electron ΔSCF in PySCF: Hf 4f was, on average over 3 shifts, 0.29 eV (21%) too large. Each value is one atom's, in one small model, and atoms of one bonding differ by a few tenths of an eV in a glass. The core is frozen but for the hole."], "members": [{"member": "a vacancy of O (built at O139), 0.6 Å into the amorphous SiO₂ from interface 2: Hf1, 2.0 Å from the defect's centre, with bonds to six O and one Si", "HSE06": -1.74, "r²SCAN": -1.61, "PBEsol": -1.32}, {"member": "a vacancy of O (built at O212), 0.5 Å into the monoclinic HfO₂ from interface 2: Hf5, 2.0 Å from the defect's centre, with bonds to five O and one Si", "note": "In HSE06 the hole on Hf5 in charge −1 moves the unpaired electrons among the defect's atoms, which is counted in its screening, though sudden photoemission need not do that.", "HSE06": -2.11, "r²SCAN": -1.98, "PBEsol": -1.67}, {"member": "a vacancy of O (built at O131), 0.8 Å into the monoclinic HfO₂ from interface 2: Hf4, 1.7 Å from the defect's centre, with bonds to four O and one Hf", "note": "In HSE06, r²SCAN and PBEsol the hole on Hf4 in charge −1 moves the unpaired electrons among the defect's atoms, which is counted in its screening, though sudden photoemission need not do that.", "HSE06": -1.44, "r²SCAN": -1.4, "PBEsol": -1.18}, {"member": "a vacancy of O (built at O131), 0.8 Å into the monoclinic HfO₂ from interface 2: Hf7, 1.8 Å from the defect's centre, with bonds to five O and one Hf", "HSE06": -1.58, "r²SCAN": -1.49, "PBEsol": -1.14}], "agreement": {"margin": 0.1, "all methods": {"on_each_member's_sign": {"agree": 4, "disagree": 0}, "on_each_pair's_order": {"agree": 5, "disagree": 0, "too_close_to_tell": 1}}, "r²SCAN against HSE06": {"on_each_member's_sign": {"agree": 4, "disagree": 0}, "on_each_pair's_order": {"agree": 5, "disagree": 0, "too_close_to_tell": 1}, "mean_difference": 0.0975, "mean_absolute_difference_as_percent_of_the_mean_size": 5.7, "mean_absolute_difference_in_changes_between_members_as_percent_of_their_mean_size": 14.3}, "PBEsol against HSE06": {"on_each_member's_sign": {"agree": 4, "disagree": 0}, "on_each_pair's_order": {"agree": 5, "disagree": 0, "too_close_to_tell": 1}, "mean_difference": 0.39, "mean_absolute_difference_as_percent_of_the_mean_size": 22.7, "mean_absolute_difference_in_changes_between_members_as_percent_of_their_mean_size": 25.8}}}, {"quantity": "the change that the defect makes in an atom's Hf 4f binding energy, in eV, with the defect in charge 0", "methods_and_checks": ["XPS binding energies by ΔSCF in VASP 6.6.1, with plane waves to 420 eV and PAW potentials, in the screened hybrid HSE06, the meta-GGA r²SCAN and the GGA PBEsol, each self-consistent. A binding energy is the total energy with one core electron taken from one atom, less the ground state's, with the atoms held. The valence electrons relax about the hole. The hole is spherical and has no spin, and the other core electrons are frozen, so there are no multiplets, spin–orbit splittings, satellites or widths. The structures were relaxed beforehand in our DFT code's HSE06. The runs have the one k-point (¼, ¼, ¼). The electron leaves the cell, and the hole's periodic images are removed by this study's own solution of Komsa and Pasquarello's model, with the layers' calculated optical permittivities. That leaves a lone hole at its nearest interface, with the thick layer on each side going on for ever, and with any layer of under 8.5 Å between them as it is. No layer has free carriers. The defect has the lowest form that a search found near its site, from starts that were built by rule or proposed by learned potentials. It's named as it was built, and its bonds show what it became. Only a few of the added and near atoms have a hole. Most near ones were picked for a bond to an added atom or for the largest change of their potential in our DFT code, so they aren't typical. Each charge has the spin that a search for lower electronic states found in our DFT code, and keeps it with the hole. Of the charges that stayed at the defect, those given are up to three that HSE06 has lowest as the Fermi level crosses the gap of monoclinic HfO₂, with the one at its top, and the neutral one of a bare O vacancy. None under −4 was tried, and those over +4 only for some impurities and added protons. The defect's own images are removed by that model too, with static permittivities, and its cell is lined up with the clean stack at the far atoms. Each binding energy is calculated as a difference from the same line in a gas. A shift uses no measured value. The valence edge of monoclinic HfO₂ is its bulk's, at the layer's middle in the clean stack, in each functional's own bands, and a crystal's includes spin–orbit coupling. Its distance from this cell's last filled level is our DFT code's, with r²SCAN's for PBEsol. A measurement from the Fermi level is higher by that level's height over the edge. Against measurements, this study's HSE06 values (r²SCAN's at metals) were off on average by 0.32 eV (28.4%) in 55 shifts of atoms at interfaces or defects (with the right sign in 50 of the 51 of 0.3 eV or more), 0.33 eV (12.1%) in 16 shifts between layers (with the right sign in 16 of the 16 of 0.3 eV or more) and 0.42 eV (42% of a typical shift of 1 eV) in 38 lines counted from another element's or from a metal's Fermi level. Our marks are 25% with nine right signs in ten for each of the first two groups, and 0.5 eV for the third. By those, the first misses. Without GeO₂'s values, whose miss led us to change Ge's PAW file, the first group was 0.29 eV (26.6%) off, and the first misses. 49 more measured values have no calculated one. A measured peak's assignment to a bonding is itself often inferred, and some were measured on another shell, as Ga's and Ge's 3d. As a test of the frozen core, HSE06's shifts between gas molecules were set against all-electron ΔSCF in PySCF: Hf 4f was, on average over 3 shifts, 0.29 eV (21%) too large. Each value is one atom's, in one small model, and atoms of one bonding differ by a few tenths of an eV in a glass. The core is frozen but for the hole."], "members": [{"member": "a vacancy of O (built at O139), 0.6 Å into the amorphous SiO₂ from interface 2: Hf1, 2.1 Å from the defect's centre, with bonds to six O and one Si", "HSE06": -0.04, "r²SCAN": -0.05, "PBEsol": -0.02}, {"member": "a vacancy of O (built at O212), 0.5 Å into the monoclinic HfO₂ from interface 2: Hf5, 2.1 Å from the defect's centre, with bonds to five O and one Si", "HSE06": -0.45, "r²SCAN": -0.44, "PBEsol": -0.35}, {"member": "a vacancy of O (built at O131), 0.8 Å into the monoclinic HfO₂ from interface 2: Hf4, 1.7 Å from the defect's centre, with bonds to four O and one Hf", "HSE06": -0.59, "r²SCAN": -0.57, "PBEsol": -0.39}, {"member": "a vacancy of O (built at O131), 0.8 Å into the monoclinic HfO₂ from interface 2: Hf7, 1.8 Å from the defect's centre, with bonds to five O and one Hf", "HSE06": -0.11, "r²SCAN": -0.11, "PBEsol": 0.01}, {"member": "a vacancy of O (built at O126), 1.8 Å into the monoclinic HfO₂ from interface 2: Hf8, 2.1 Å from the defect's centre, with bonds to six O and one Hf", "HSE06": -0.63, "r²SCAN": -0.62, "PBEsol": -0.49}, {"member": "a vacancy of O (built at O120), 2.6 Å into the monoclinic HfO₂ from interface 2: Hf4, 2.3 Å from the defect's centre, with bonds to six O", "HSE06": -0.45, "r²SCAN": -0.45, "PBEsol": -0.4}, {"member": "a vacancy of O (built at O99), 3.5 Å into the monoclinic HfO₂ from interface 2: Hf7, 2.1 Å from the defect's centre, with bonds to five O", "HSE06": -0.81, "r²SCAN": -0.78, "PBEsol": -0.65}, {"member": "a vacancy of O (built at O51), 5.9 Å into the monoclinic HfO₂ from interface 2: Hf20, 2.1 Å from the defect's centre, with bonds to six O", "HSE06": -0.8, "r²SCAN": -0.77, "PBEsol": -0.66}], "agreement": {"margin": 0.1, "all methods": {"on_each_member's_sign": {"agree": 6, "disagree": 0, "too_close_to_tell": 2}, "on_each_pair's_order": {"agree": 21, "disagree": 0, "too_close_to_tell": 7}}, "r²SCAN against HSE06": {"on_each_member's_sign": {"agree": 7, "disagree": 0, "too_close_to_tell": 1}, "on_each_pair's_order": {"agree": 24, "disagree": 0, "too_close_to_tell": 4}, "mean_difference": 0.0113, "mean_absolute_difference_as_percent_of_the_mean_size": 2.8, "mean_absolute_difference_in_changes_between_members_as_percent_of_their_mean_size": 5.1}, "PBEsol against HSE06": {"on_each_member's_sign": {"agree": 6, "disagree": 0, "too_close_to_tell": 2}, "on_each_pair's_order": {"agree": 21, "disagree": 0, "too_close_to_tell": 7}, "mean_difference": 0.116, "mean_absolute_difference_as_percent_of_the_mean_size": 24.0, "mean_absolute_difference_in_changes_between_members_as_percent_of_their_mean_size": 20.5}}}, {"quantity": "the change that the defect makes in an atom's Hf 4f binding energy, in eV, with the defect in charge +2", "methods_and_checks": ["XPS binding energies by ΔSCF in VASP 6.6.1, with plane waves to 420 eV and PAW potentials, in the screened hybrid HSE06, the meta-GGA r²SCAN and the GGA PBEsol, each self-consistent. A binding energy is the total energy with one core electron taken from one atom, less the ground state's, with the atoms held. The valence electrons relax about the hole. The hole is spherical and has no spin, and the other core electrons are frozen, so there are no multiplets, spin–orbit splittings, satellites or widths. The structures were relaxed beforehand in our DFT code's HSE06. The runs have the one k-point (¼, ¼, ¼). The electron leaves the cell, and the hole's periodic images are removed by this study's own solution of Komsa and Pasquarello's model, with the layers' calculated optical permittivities. That leaves a lone hole at its nearest interface, with the thick layer on each side going on for ever, and with any layer of under 8.5 Å between them as it is. No layer has free carriers. The defect has the lowest form that a search found near its site, from starts that were built by rule or proposed by learned potentials. It's named as it was built, and its bonds show what it became. Only a few of the added and near atoms have a hole. Most near ones were picked for a bond to an added atom or for the largest change of their potential in our DFT code, so they aren't typical. Each charge has the spin that a search for lower electronic states found in our DFT code, and keeps it with the hole. Of the charges that stayed at the defect, those given are up to three that HSE06 has lowest as the Fermi level crosses the gap of monoclinic HfO₂, with the one at its top, and the neutral one of a bare O vacancy. None under −4 was tried, and those over +4 only for some impurities and added protons. The defect's own images are removed by that model too, with static permittivities, and its cell is lined up with the clean stack at the far atoms. Each binding energy is calculated as a difference from the same line in a gas. A shift uses no measured value. The valence edge of monoclinic HfO₂ is its bulk's, at the layer's middle in the clean stack, in each functional's own bands, and a crystal's includes spin–orbit coupling. Its distance from this cell's last filled level is our DFT code's, with r²SCAN's for PBEsol. A measurement from the Fermi level is higher by that level's height over the edge. Against measurements, this study's HSE06 values (r²SCAN's at metals) were off on average by 0.32 eV (28.4%) in 55 shifts of atoms at interfaces or defects (with the right sign in 50 of the 51 of 0.3 eV or more), 0.33 eV (12.1%) in 16 shifts between layers (with the right sign in 16 of the 16 of 0.3 eV or more) and 0.42 eV (42% of a typical shift of 1 eV) in 38 lines counted from another element's or from a metal's Fermi level. Our marks are 25% with nine right signs in ten for each of the first two groups, and 0.5 eV for the third. By those, the first misses. Without GeO₂'s values, whose miss led us to change Ge's PAW file, the first group was 0.29 eV (26.6%) off, and the first misses. 49 more measured values have no calculated one. A measured peak's assignment to a bonding is itself often inferred, and some were measured on another shell, as Ga's and Ge's 3d. As a test of the frozen core, HSE06's shifts between gas molecules were set against all-electron ΔSCF in PySCF: Hf 4f was, on average over 3 shifts, 0.29 eV (21%) too large. Each value is one atom's, in one small model, and atoms of one bonding differ by a few tenths of an eV in a glass. The core is frozen but for the hole."], "members": [{"member": "a vacancy of O (built at O139), 0.6 Å into the amorphous SiO₂ from interface 2: Hf1, 2.3 Å from the defect's centre, with bonds to six O", "note": "With the defect in charge +2, O137 lies 1.3 Å from its own site in the clean stack.", "HSE06": 0.79, "r²SCAN": 0.75, "PBEsol": 0.71}, {"member": "a vacancy of O (built at O212), 0.5 Å into the monoclinic HfO₂ from interface 2: Hf5, 2.3 Å from the defect's centre, with bonds to five O", "note": "With the defect in charge +2, Si187 lies 1.5 Å from its own site in the clean stack.", "HSE06": 0.79, "r²SCAN": 0.74, "PBEsol": 0.7}, {"member": "a vacancy of O (built at O131), 0.8 Å into the monoclinic HfO₂ from interface 2: Hf4, 2.4 Å from the defect's centre, with bonds to six O"}, {"member": "a vacancy of O (built at O131), 0.8 Å into the monoclinic HfO₂ from interface 2: Hf7, 2.1 Å from the defect's centre, with bonds to five O", "note": "Going by the potential at this atom in our DFT code's HSE06, a cell of twice the area would add -0.12 eV to its line."}, {"member": "a vacancy of O (built at O126), 1.8 Å into the monoclinic HfO₂ from interface 2: Hf8, 2.3 Å from the defect's centre, with bonds to eight O", "note": "With the defect in charge +2, O203 lies 1.7 Å from its own site in the clean stack.", "HSE06": 1.34, "r²SCAN": 1.28, "PBEsol": 1.2}, {"member": "a vacancy of O (built at O120), 2.6 Å into the monoclinic HfO₂ from interface 2: Hf4, 2.6 Å from the defect's centre, with bonds to six O", "HSE06": 0.67, "r²SCAN": 0.64, "PBEsol": 0.61}, {"member": "a vacancy of O (built at O99), 3.5 Å into the monoclinic HfO₂ from interface 2: Hf7, 2.1 Å from the defect's centre, with bonds to five O", "note": "With the defect in charge +2, the defect has rebonded, and left the site at which it was built; O131 lies 2.5 Å from its own site in the clean stack; O131 has moved onto the site of O99.", "HSE06": 1.51, "r²SCAN": 1.41, "PBEsol": 1.32}, {"member": "a vacancy of O (built at O51), 5.9 Å into the monoclinic HfO₂ from interface 2: Hf20, 2.3 Å from the defect's centre, with bonds to six O", "HSE06": 0.57, "r²SCAN": 0.53, "PBEsol": 0.48}]}, {"quantity": "the change that the defect makes in an atom's O 1s binding energy, in eV, with the defect in charge −1", "methods_and_checks": ["XPS binding energies by ΔSCF in VASP 6.6.1, with plane waves to 420 eV and PAW potentials, in the screened hybrid HSE06, the meta-GGA r²SCAN and the GGA PBEsol, each self-consistent. A binding energy is the total energy with one core electron taken from one atom, less the ground state's, with the atoms held. The valence electrons relax about the hole. The hole is spherical and has no spin, and the other core electrons are frozen, so there are no multiplets, spin–orbit splittings, satellites or widths. The structures were relaxed beforehand in our DFT code's HSE06. The runs have the one k-point (¼, ¼, ¼). The electron leaves the cell, and the hole's periodic images are removed by this study's own solution of Komsa and Pasquarello's model, with the layers' calculated optical permittivities. That leaves a lone hole at its nearest interface, with the thick layer on each side going on for ever, and with any layer of under 8.5 Å between them as it is. No layer has free carriers. The defect has the lowest form that a search found near its site, from starts that were built by rule or proposed by learned potentials. It's named as it was built, and its bonds show what it became. Only a few of the added and near atoms have a hole. Most near ones were picked for a bond to an added atom or for the largest change of their potential in our DFT code, so they aren't typical. Each charge has the spin that a search for lower electronic states found in our DFT code, and keeps it with the hole. Of the charges that stayed at the defect, those given are up to three that HSE06 has lowest as the Fermi level crosses the gap of monoclinic HfO₂, with the one at its top, and the neutral one of a bare O vacancy. None under −4 was tried, and those over +4 only for some impurities and added protons. The defect's own images are removed by that model too, with static permittivities, and its cell is lined up with the clean stack at the far atoms. Each binding energy is calculated as a difference from the same line in a gas, and put on an absolute scale by the measured O 1s at 539.9 eV in H₂O (as given in Huang, J. Chem. Theory Comput., 20, 7990, 2024). A shift uses no measured value. The valence edge of monoclinic HfO₂ is its bulk's, at the layer's middle in the clean stack, in each functional's own bands, and a crystal's includes spin–orbit coupling. Its distance from this cell's last filled level is our DFT code's, with r²SCAN's for PBEsol. A measurement from the Fermi level is higher by that level's height over the edge. Against measurements, this study's HSE06 values (r²SCAN's at metals) were off on average by 0.32 eV (28.4%) in 55 shifts of atoms at interfaces or defects (with the right sign in 50 of the 51 of 0.3 eV or more), 0.33 eV (12.1%) in 16 shifts between layers (with the right sign in 16 of the 16 of 0.3 eV or more) and 0.42 eV (42% of a typical shift of 1 eV) in 38 lines counted from another element's or from a metal's Fermi level. Our marks are 25% with nine right signs in ten for each of the first two groups, and 0.5 eV for the third. By those, the first misses. Without GeO₂'s values, whose miss led us to change Ge's PAW file, the first group was 0.29 eV (26.6%) off, and the first misses. 49 more measured values have no calculated one. A measured peak's assignment to a bonding is itself often inferred, and some were measured on another shell, as Ga's and Ge's 3d. Of the shifts in the first two groups, O's 12 were 0.50 eV (32.1%) off. As a test of the frozen core, HSE06's shifts between gas molecules were set against all-electron ΔSCF in PySCF: O 1s was, on average over 15 shifts, 0.02 eV (1%) off. Each value is one atom's, in one small model, and atoms of one bonding differ by a few tenths of an eV in a glass. The core is frozen but for the hole."], "members": [{"member": "a vacancy of O (built at O139), 0.6 Å into the amorphous SiO₂ from interface 2: O137, 2.8 Å from the defect's centre, with bonds to two Hf and one Si", "HSE06": -0.46, "r²SCAN": -0.46, "PBEsol": -0.43}, {"member": "a vacancy of O (built at O212), 0.5 Å into the monoclinic HfO₂ from interface 2: O195, 5.5 Å from the defect's centre, with bonds to two Si", "HSE06": -0.57, "r²SCAN": -0.56, "PBEsol": -0.52}, {"member": "a vacancy of O (built at O212), 0.5 Å into the monoclinic HfO₂ from interface 2: O234, 2.4 Å from the defect's centre, with bonds to two Hf and one Si", "HSE06": -0.49, "r²SCAN": -0.47, "PBEsol": -0.44}, {"member": "a vacancy of O (built at O131), 0.8 Å into the monoclinic HfO₂ from interface 2: O120, 3.1 Å from the defect's centre, with bonds to four Hf", "HSE06": -0.29, "r²SCAN": -0.28, "PBEsol": -0.24}], "agreement": {"margin": 0.1, "all methods": {"on_each_member's_sign": {"agree": 4, "disagree": 0}, "on_each_pair's_order": {"agree": 3, "disagree": 0, "too_close_to_tell": 3}}, "r²SCAN against HSE06": {"on_each_member's_sign": {"agree": 4, "disagree": 0}, "on_each_pair's_order": {"agree": 3, "disagree": 0, "too_close_to_tell": 3}, "mean_difference": 0.01, "mean_absolute_difference_as_percent_of_the_mean_size": 2.2, "mean_absolute_difference_in_changes_between_members_as_percent_of_their_mean_size": 6.9}, "PBEsol against HSE06": {"on_each_member's_sign": {"agree": 4, "disagree": 0}, "on_each_pair's_order": {"agree": 3, "disagree": 0, "too_close_to_tell": 3}, "mean_difference": 0.045, "mean_absolute_difference_as_percent_of_the_mean_size": 9.9, "mean_absolute_difference_in_changes_between_members_as_percent_of_their_mean_size": 6.9}}}, {"quantity": "the change that the defect makes in an atom's Si 2p binding energy, in eV, with the defect in charge −1", "methods_and_checks": ["XPS binding energies by ΔSCF in VASP 6.6.1, with plane waves to 420 eV and PAW potentials, in the screened hybrid HSE06, the meta-GGA r²SCAN and the GGA PBEsol, each self-consistent. A binding energy is the total energy with one core electron taken from one atom, less the ground state's, with the atoms held. The valence electrons relax about the hole. The hole is spherical and has no spin, and the other core electrons are frozen, so there are no multiplets, spin–orbit splittings, satellites or widths. The structures were relaxed beforehand in our DFT code's HSE06. The runs have the one k-point (¼, ¼, ¼). The electron leaves the cell, and the hole's periodic images are removed by this study's own solution of Komsa and Pasquarello's model, with the layers' calculated optical permittivities. That leaves a lone hole at its nearest interface, with the thick layer on each side going on for ever, and with any layer of under 8.5 Å between them as it is. No layer has free carriers. The defect has the lowest form that a search found near its site, from starts that were built by rule or proposed by learned potentials. It's named as it was built, and its bonds show what it became. Only a few of the added and near atoms have a hole. Most near ones were picked for a bond to an added atom or for the largest change of their potential in our DFT code, so they aren't typical. Each charge has the spin that a search for lower electronic states found in our DFT code, and keeps it with the hole. Of the charges that stayed at the defect, those given are up to three that HSE06 has lowest as the Fermi level crosses the gap of monoclinic HfO₂, with the one at its top, and the neutral one of a bare O vacancy. None under −4 was tried, and those over +4 only for some impurities and added protons. The defect's own images are removed by that model too, with static permittivities, and its cell is lined up with the clean stack at the far atoms. Each binding energy is calculated as a difference from the same line in a gas, and put on an absolute scale by the measured Si 2p at 107.3 eV in SiH₄ (as given in Ozaki, arXiv:1607.05544, 2016). A shift uses no measured value. The valence edge of monoclinic HfO₂ is its bulk's, at the layer's middle in the clean stack, in each functional's own bands, and a crystal's includes spin–orbit coupling. Its distance from this cell's last filled level is our DFT code's, with r²SCAN's for PBEsol. A measurement from the Fermi level is higher by that level's height over the edge. Against measurements, this study's HSE06 values (r²SCAN's at metals) were off on average by 0.32 eV (28.4%) in 55 shifts of atoms at interfaces or defects (with the right sign in 50 of the 51 of 0.3 eV or more), 0.33 eV (12.1%) in 16 shifts between layers (with the right sign in 16 of the 16 of 0.3 eV or more) and 0.42 eV (42% of a typical shift of 1 eV) in 38 lines counted from another element's or from a metal's Fermi level. Our marks are 25% with nine right signs in ten for each of the first two groups, and 0.5 eV for the third. By those, the first misses. Without GeO₂'s values, whose miss led us to change Ge's PAW file, the first group was 0.29 eV (26.6%) off, and the first misses. 49 more measured values have no calculated one. A measured peak's assignment to a bonding is itself often inferred, and some were measured on another shell, as Ga's and Ge's 3d. Of the shifts in the first two groups, Si's 36 were 0.20 eV (10.8%) off. As a test of the frozen core, HSE06's shifts between gas molecules were set against all-electron ΔSCF in PySCF: Si 2p was, on average over 5 shifts, 0.26 eV (12%) too large. Each value is one atom's, in one small model, and atoms of one bonding differ by a few tenths of an eV in a glass. The core is frozen but for the hole."], "members": [{"member": "a vacancy of O (built at O139), 0.6 Å into the amorphous SiO₂ from interface 2: Si172, 1.3 Å from the defect's centre, with bonds to three O and one Hf", "HSE06": -1.79, "r²SCAN": -1.84, "PBEsol": -1.63}, {"member": "a vacancy of O (built at O212), 0.5 Å into the monoclinic HfO₂ from interface 2: Si187, 1.8 Å from the defect's centre, with bonds to three O and one Hf", "HSE06": -2.49, "r²SCAN": -2.51, "PBEsol": -2.28}], "agreement": {"margin": 0.1, "all methods": {"on_each_member's_sign": {"agree": 2, "disagree": 0}, "on_each_pair's_order": {"agree": 1, "disagree": 0}}, "r²SCAN against HSE06": {"on_each_member's_sign": {"agree": 2, "disagree": 0}, "on_each_pair's_order": {"agree": 1, "disagree": 0}, "mean_difference": -0.035, "mean_absolute_difference_as_percent_of_the_mean_size": 1.6, "mean_absolute_difference_in_changes_between_members_as_percent_of_their_mean_size": 4.3}, "PBEsol against HSE06": {"on_each_member's_sign": {"agree": 2, "disagree": 0}, "on_each_pair's_order": {"agree": 1, "disagree": 0}, "mean_difference": 0.185, "mean_absolute_difference_as_percent_of_the_mean_size": 8.6, "mean_absolute_difference_in_changes_between_members_as_percent_of_their_mean_size": 7.1}}}, {"quantity": "the change that the defect makes in an atom's Hf 4f binding energy, in eV, with the defect in charge +1", "methods_and_checks": ["XPS binding energies by ΔSCF in VASP 6.6.1, with plane waves to 420 eV and PAW potentials, in the screened hybrid HSE06, the meta-GGA r²SCAN and the GGA PBEsol, each self-consistent. A binding energy is the total energy with one core electron taken from one atom, less the ground state's, with the atoms held. The valence electrons relax about the hole. The hole is spherical and has no spin, and the other core electrons are frozen, so there are no multiplets, spin–orbit splittings, satellites or widths. The structures were relaxed beforehand in our DFT code's HSE06. The runs have the one k-point (¼, ¼, ¼). The electron leaves the cell, and the hole's periodic images are removed by this study's own solution of Komsa and Pasquarello's model, with the layers' calculated optical permittivities. That leaves a lone hole at its nearest interface, with the thick layer on each side going on for ever, and with any layer of under 8.5 Å between them as it is. No layer has free carriers. The defect has the lowest form that a search found near its site, from starts that were built by rule or proposed by learned potentials. It's named as it was built, and its bonds show what it became. Only a few of the added and near atoms have a hole. Most near ones were picked for a bond to an added atom or for the largest change of their potential in our DFT code, so they aren't typical. Each charge has the spin that a search for lower electronic states found in our DFT code, and keeps it with the hole. Of the charges that stayed at the defect, those given are up to three that HSE06 has lowest as the Fermi level crosses the gap of monoclinic HfO₂, with the one at its top, and the neutral one of a bare O vacancy. None under −4 was tried, and those over +4 only for some impurities and added protons. The defect's own images are removed by that model too, with static permittivities, and its cell is lined up with the clean stack at the far atoms. Each binding energy is calculated as a difference from the same line in a gas. A shift uses no measured value. The valence edge of monoclinic HfO₂ is its bulk's, at the layer's middle in the clean stack, in each functional's own bands, and a crystal's includes spin–orbit coupling. Its distance from this cell's last filled level is our DFT code's, with r²SCAN's for PBEsol. A measurement from the Fermi level is higher by that level's height over the edge. Against measurements, this study's HSE06 values (r²SCAN's at metals) were off on average by 0.32 eV (28.4%) in 55 shifts of atoms at interfaces or defects (with the right sign in 50 of the 51 of 0.3 eV or more), 0.33 eV (12.1%) in 16 shifts between layers (with the right sign in 16 of the 16 of 0.3 eV or more) and 0.42 eV (42% of a typical shift of 1 eV) in 38 lines counted from another element's or from a metal's Fermi level. Our marks are 25% with nine right signs in ten for each of the first two groups, and 0.5 eV for the third. By those, the first misses. Without GeO₂'s values, whose miss led us to change Ge's PAW file, the first group was 0.29 eV (26.6%) off, and the first misses. 49 more measured values have no calculated one. A measured peak's assignment to a bonding is itself often inferred, and some were measured on another shell, as Ga's and Ge's 3d. As a test of the frozen core, HSE06's shifts between gas molecules were set against all-electron ΔSCF in PySCF: Hf 4f was, on average over 3 shifts, 0.29 eV (21%) too large. Each value is one atom's, in one small model, and atoms of one bonding differ by a few tenths of an eV in a glass. The core is frozen but for the hole."], "members": [{"member": "a vacancy of O (built at O131), 0.8 Å into the monoclinic HfO₂ from interface 2: Hf4, 2.2 Å from the defect's centre, with bonds to six O", "note": "In HSE06, r²SCAN and PBEsol the hole on Hf4 in charge +1 moves the unpaired electrons among the defect's atoms, which is counted in its screening, though sudden photoemission need not do that.", "HSE06": 0.15, "r²SCAN": 0.16, "PBEsol": 0.2}, {"member": "a vacancy of O (built at O131), 0.8 Å into the monoclinic HfO₂ from interface 2: Hf7, 1.9 Å from the defect's centre, with bonds to five O", "HSE06": 0.55, "r²SCAN": 0.54, "PBEsol": 0.61}, {"member": "a vacancy of O (built at O120), 2.6 Å into the monoclinic HfO₂ from interface 2: Hf4, 2.5 Å from the defect's centre, with bonds to six O", "note": "In HSE06, r²SCAN and PBEsol the hole on Hf4 in charge +1 moves the unpaired electrons among the defect's atoms, which is counted in its screening, though sudden photoemission need not do that.", "HSE06": 0.08, "r²SCAN": 0.06, "PBEsol": 0.07}, {"member": "a vacancy of O (built at O51), 5.9 Å into the monoclinic HfO₂ from interface 2: Hf20, 2.2 Å from the defect's centre, with bonds to six O", "note": "In HSE06, r²SCAN and PBEsol the hole on Hf20 in charge +1 moves the unpaired electrons among the defect's atoms, which is counted in its screening, though sudden photoemission need not do that.", "HSE06": -0.22, "r²SCAN": -0.21, "PBEsol": -0.16}], "agreement": {"margin": 0.1, "all methods": {"on_each_member's_sign": {"agree": 3, "disagree": 0, "too_close_to_tell": 1}, "on_each_pair's_order": {"agree": 5, "disagree": 0, "too_close_to_tell": 1}}, "r²SCAN against HSE06": {"on_each_member's_sign": {"agree": 3, "disagree": 0, "too_close_to_tell": 1}, "on_each_pair's_order": {"agree": 5, "disagree": 0, "too_close_to_tell": 1}, "mean_difference": -0.0025, "mean_absolute_difference_as_percent_of_the_mean_size": 5.0, "mean_absolute_difference_in_changes_between_members_as_percent_of_their_mean_size": 4.6}, "PBEsol against HSE06": {"on_each_member's_sign": {"agree": 3, "disagree": 0, "too_close_to_tell": 1}, "on_each_pair's_order": {"agree": 5, "disagree": 0, "too_close_to_tell": 1}, "mean_difference": 0.04, "mean_absolute_difference_as_percent_of_the_mean_size": 18.0, "mean_absolute_difference_in_changes_between_members_as_percent_of_their_mean_size": 9.2}}}, {"quantity": "the change that the defect makes in an atom's O 1s binding energy, in eV, with the defect in charge +1", "methods_and_checks": ["XPS binding energies by ΔSCF in VASP 6.6.1, with plane waves to 420 eV and PAW potentials, in the screened hybrid HSE06, the meta-GGA r²SCAN and the GGA PBEsol, each self-consistent. A binding energy is the total energy with one core electron taken from one atom, less the ground state's, with the atoms held. The valence electrons relax about the hole. The hole is spherical and has no spin, and the other core electrons are frozen, so there are no multiplets, spin–orbit splittings, satellites or widths. The structures were relaxed beforehand in our DFT code's HSE06. The runs have the one k-point (¼, ¼, ¼). The electron leaves the cell, and the hole's periodic images are removed by this study's own solution of Komsa and Pasquarello's model, with the layers' calculated optical permittivities. That leaves a lone hole at its nearest interface, with the thick layer on each side going on for ever, and with any layer of under 8.5 Å between them as it is. No layer has free carriers. The defect has the lowest form that a search found near its site, from starts that were built by rule or proposed by learned potentials. It's named as it was built, and its bonds show what it became. Only a few of the added and near atoms have a hole. Most near ones were picked for a bond to an added atom or for the largest change of their potential in our DFT code, so they aren't typical. Each charge has the spin that a search for lower electronic states found in our DFT code, and keeps it with the hole. Of the charges that stayed at the defect, those given are up to three that HSE06 has lowest as the Fermi level crosses the gap of monoclinic HfO₂, with the one at its top, and the neutral one of a bare O vacancy. None under −4 was tried, and those over +4 only for some impurities and added protons. The defect's own images are removed by that model too, with static permittivities, and its cell is lined up with the clean stack at the far atoms. Each binding energy is calculated as a difference from the same line in a gas, and put on an absolute scale by the measured O 1s at 539.9 eV in H₂O (as given in Huang, J. Chem. Theory Comput., 20, 7990, 2024). A shift uses no measured value. The valence edge of monoclinic HfO₂ is its bulk's, at the layer's middle in the clean stack, in each functional's own bands, and a crystal's includes spin–orbit coupling. Its distance from this cell's last filled level is our DFT code's, with r²SCAN's for PBEsol. A measurement from the Fermi level is higher by that level's height over the edge. Against measurements, this study's HSE06 values (r²SCAN's at metals) were off on average by 0.32 eV (28.4%) in 55 shifts of atoms at interfaces or defects (with the right sign in 50 of the 51 of 0.3 eV or more), 0.33 eV (12.1%) in 16 shifts between layers (with the right sign in 16 of the 16 of 0.3 eV or more) and 0.42 eV (42% of a typical shift of 1 eV) in 38 lines counted from another element's or from a metal's Fermi level. Our marks are 25% with nine right signs in ten for each of the first two groups, and 0.5 eV for the third. By those, the first misses. Without GeO₂'s values, whose miss led us to change Ge's PAW file, the first group was 0.29 eV (26.6%) off, and the first misses. 49 more measured values have no calculated one. A measured peak's assignment to a bonding is itself often inferred, and some were measured on another shell, as Ga's and Ge's 3d. Of the shifts in the first two groups, O's 12 were 0.50 eV (32.1%) off. As a test of the frozen core, HSE06's shifts between gas molecules were set against all-electron ΔSCF in PySCF: O 1s was, on average over 15 shifts, 0.02 eV (1%) off. Each value is one atom's, in one small model, and atoms of one bonding differ by a few tenths of an eV in a glass. The core is frozen but for the hole."], "members": [{"member": "a vacancy of O (built at O131), 0.8 Å into the monoclinic HfO₂ from interface 2: O120, 3.2 Å from the defect's centre, with bonds to four Hf", "HSE06": 0.39, "r²SCAN": 0.37, "PBEsol": 0.37}, {"member": "a vacancy of O (built at O120), 2.6 Å into the monoclinic HfO₂ from interface 2: O209, 2.3 Å from the defect's centre, with bonds to two Hf and one Si", "HSE06": 0.67, "r²SCAN": 0.67, "PBEsol": 0.62}, {"member": "a vacancy of O (built at O51), 5.9 Å into the monoclinic HfO₂ from interface 2: O76, 2.3 Å from the defect's centre, with bonds to four Hf", "HSE06": 0.48, "r²SCAN": 0.46, "PBEsol": 0.43}], "agreement": {"margin": 0.1, "all methods": {"on_each_member's_sign": {"agree": 3, "disagree": 0}, "on_each_pair's_order": {"agree": 2, "disagree": 0, "too_close_to_tell": 1}}, "r²SCAN against HSE06": {"on_each_member's_sign": {"agree": 3, "disagree": 0}, "on_each_pair's_order": {"agree": 2, "disagree": 0, "too_close_to_tell": 1}, "mean_difference": -0.0133, "mean_absolute_difference_as_percent_of_the_mean_size": 2.6, "mean_absolute_difference_in_changes_between_members_as_percent_of_their_mean_size": 7.1}, "PBEsol against HSE06": {"on_each_member's_sign": {"agree": 3, "disagree": 0}, "on_each_pair's_order": {"agree": 2, "disagree": 0, "too_close_to_tell": 1}, "mean_difference": -0.04, "mean_absolute_difference_as_percent_of_the_mean_size": 7.8, "mean_absolute_difference_in_changes_between_members_as_percent_of_their_mean_size": 10.7}}}, {"quantity": "the change that the defect makes in an atom's Hf 4f binding energy, in eV, with the defect in charge −2", "methods_and_checks": ["XPS binding energies by ΔSCF in VASP 6.6.1, with plane waves to 420 eV and PAW potentials, in the screened hybrid HSE06, the meta-GGA r²SCAN and the GGA PBEsol, each self-consistent. A binding energy is the total energy with one core electron taken from one atom, less the ground state's, with the atoms held. The valence electrons relax about the hole. The hole is spherical and has no spin, and the other core electrons are frozen, so there are no multiplets, spin–orbit splittings, satellites or widths. The structures were relaxed beforehand in our DFT code's HSE06. The runs have the one k-point (¼, ¼, ¼). The electron leaves the cell, and the hole's periodic images are removed by this study's own solution of Komsa and Pasquarello's model, with the layers' calculated optical permittivities. That leaves a lone hole at its nearest interface, with the thick layer on each side going on for ever, and with any layer of under 8.5 Å between them as it is. No layer has free carriers. The defect has the lowest form that a search found near its site, from starts that were built by rule or proposed by learned potentials. It's named as it was built, and its bonds show what it became. Only a few of the added and near atoms have a hole. Most near ones were picked for a bond to an added atom or for the largest change of their potential in our DFT code, so they aren't typical. Each charge has the spin that a search for lower electronic states found in our DFT code, and keeps it with the hole. Of the charges that stayed at the defect, those given are up to three that HSE06 has lowest as the Fermi level crosses the gap of monoclinic HfO₂, with the one at its top, and the neutral one of a bare O vacancy. None under −4 was tried, and those over +4 only for some impurities and added protons. The defect's own images are removed by that model too, with static permittivities, and its cell is lined up with the clean stack at the far atoms. Each binding energy is calculated as a difference from the same line in a gas. A shift uses no measured value. The valence edge of monoclinic HfO₂ is its bulk's, at the layer's middle in the clean stack, in each functional's own bands, and a crystal's includes spin–orbit coupling. Its distance from this cell's last filled level is our DFT code's, with r²SCAN's for PBEsol. A measurement from the Fermi level is higher by that level's height over the edge. Against measurements, this study's HSE06 values (r²SCAN's at metals) were off on average by 0.32 eV (28.4%) in 55 shifts of atoms at interfaces or defects (with the right sign in 50 of the 51 of 0.3 eV or more), 0.33 eV (12.1%) in 16 shifts between layers (with the right sign in 16 of the 16 of 0.3 eV or more) and 0.42 eV (42% of a typical shift of 1 eV) in 38 lines counted from another element's or from a metal's Fermi level. Our marks are 25% with nine right signs in ten for each of the first two groups, and 0.5 eV for the third. By those, the first misses. Without GeO₂'s values, whose miss led us to change Ge's PAW file, the first group was 0.29 eV (26.6%) off, and the first misses. 49 more measured values have no calculated one. A measured peak's assignment to a bonding is itself often inferred, and some were measured on another shell, as Ga's and Ge's 3d. As a test of the frozen core, HSE06's shifts between gas molecules were set against all-electron ΔSCF in PySCF: Hf 4f was, on average over 3 shifts, 0.29 eV (21%) too large. Each value is one atom's, in one small model, and atoms of one bonding differ by a few tenths of an eV in a glass. The core is frozen but for the hole."], "members": [{"member": "a vacancy of O (built at O126), 1.8 Å into the monoclinic HfO₂ from interface 2: Hf8, 2.1 Å from the defect's centre, with bonds to five O and one Hf", "HSE06": -1.97, "r²SCAN": -1.89, "PBEsol": -1.59}, {"member": "a vacancy of O (built at O99), 3.5 Å into the monoclinic HfO₂ from interface 2: Hf7, 2.0 Å from the defect's centre, with bonds to five O", "HSE06": -2.33, "r²SCAN": -2.19, "PBEsol": -1.91}, {"member": "a vacancy of O (built at O51), 5.9 Å into the monoclinic HfO₂ from interface 2: Hf20, 2.0 Å from the defect's centre, with bonds to six O", "HSE06": -2.38, "r²SCAN": -2.21, "PBEsol": -1.86}], "agreement": {"margin": 0.1, "all methods": {"on_each_member's_sign": {"agree": 3, "disagree": 0}, "on_each_pair's_order": {"agree": 2, "disagree": 0, "too_close_to_tell": 1}}, "r²SCAN against HSE06": {"on_each_member's_sign": {"agree": 3, "disagree": 0}, "on_each_pair's_order": {"agree": 2, "disagree": 0, "too_close_to_tell": 1}, "mean_difference": 0.13, "mean_absolute_difference_as_percent_of_the_mean_size": 5.8, "mean_absolute_difference_in_changes_between_members_as_percent_of_their_mean_size": 22.0}, "PBEsol against HSE06": {"on_each_member's_sign": {"agree": 3, "disagree": 0}, "on_each_pair's_order": {"agree": 2, "disagree": 0, "too_close_to_tell": 1}, "mean_difference": 0.44, "mean_absolute_difference_as_percent_of_the_mean_size": 19.8, "mean_absolute_difference_in_changes_between_members_as_percent_of_their_mean_size": 34.1}}}, {"quantity": "the change that the defect makes in an atom's O 1s binding energy, in eV, with the defect in charge −2", "methods_and_checks": ["XPS binding energies by ΔSCF in VASP 6.6.1, with plane waves to 420 eV and PAW potentials, in the screened hybrid HSE06, the meta-GGA r²SCAN and the GGA PBEsol, each self-consistent. A binding energy is the total energy with one core electron taken from one atom, less the ground state's, with the atoms held. The valence electrons relax about the hole. The hole is spherical and has no spin, and the other core electrons are frozen, so there are no multiplets, spin–orbit splittings, satellites or widths. The structures were relaxed beforehand in our DFT code's HSE06. The runs have the one k-point (¼, ¼, ¼). The electron leaves the cell, and the hole's periodic images are removed by this study's own solution of Komsa and Pasquarello's model, with the layers' calculated optical permittivities. That leaves a lone hole at its nearest interface, with the thick layer on each side going on for ever, and with any layer of under 8.5 Å between them as it is. No layer has free carriers. The defect has the lowest form that a search found near its site, from starts that were built by rule or proposed by learned potentials. It's named as it was built, and its bonds show what it became. Only a few of the added and near atoms have a hole. Most near ones were picked for a bond to an added atom or for the largest change of their potential in our DFT code, so they aren't typical. Each charge has the spin that a search for lower electronic states found in our DFT code, and keeps it with the hole. Of the charges that stayed at the defect, those given are up to three that HSE06 has lowest as the Fermi level crosses the gap of monoclinic HfO₂, with the one at its top, and the neutral one of a bare O vacancy. None under −4 was tried, and those over +4 only for some impurities and added protons. The defect's own images are removed by that model too, with static permittivities, and its cell is lined up with the clean stack at the far atoms. Each binding energy is calculated as a difference from the same line in a gas, and put on an absolute scale by the measured O 1s at 539.9 eV in H₂O (as given in Huang, J. Chem. Theory Comput., 20, 7990, 2024). A shift uses no measured value. The valence edge of monoclinic HfO₂ is its bulk's, at the layer's middle in the clean stack, in each functional's own bands, and a crystal's includes spin–orbit coupling. Its distance from this cell's last filled level is our DFT code's, with r²SCAN's for PBEsol. A measurement from the Fermi level is higher by that level's height over the edge. Against measurements, this study's HSE06 values (r²SCAN's at metals) were off on average by 0.32 eV (28.4%) in 55 shifts of atoms at interfaces or defects (with the right sign in 50 of the 51 of 0.3 eV or more), 0.33 eV (12.1%) in 16 shifts between layers (with the right sign in 16 of the 16 of 0.3 eV or more) and 0.42 eV (42% of a typical shift of 1 eV) in 38 lines counted from another element's or from a metal's Fermi level. Our marks are 25% with nine right signs in ten for each of the first two groups, and 0.5 eV for the third. By those, the first misses. Without GeO₂'s values, whose miss led us to change Ge's PAW file, the first group was 0.29 eV (26.6%) off, and the first misses. 49 more measured values have no calculated one. A measured peak's assignment to a bonding is itself often inferred, and some were measured on another shell, as Ga's and Ge's 3d. Of the shifts in the first two groups, O's 12 were 0.50 eV (32.1%) off. As a test of the frozen core, HSE06's shifts between gas molecules were set against all-electron ΔSCF in PySCF: O 1s was, on average over 15 shifts, 0.02 eV (1%) off. Each value is one atom's, in one small model, and atoms of one bonding differ by a few tenths of an eV in a glass. The core is frozen but for the hole."], "members": [{"member": "a vacancy of O (built at O126), 1.8 Å into the monoclinic HfO₂ from interface 2: O203, 2.6 Å from the defect's centre, with bonds to one Hf and one Si", "HSE06": -0.62, "r²SCAN": -0.59, "PBEsol": -0.54}, {"member": "a vacancy of O (built at O126), 1.8 Å into the monoclinic HfO₂ from interface 2: O212, 3.6 Å from the defect's centre, with bonds to one Hf and one Si", "HSE06": -1.46, "r²SCAN": -1.41, "PBEsol": -1.32}, {"member": "a vacancy of O (built at O126), 1.8 Å into the monoclinic HfO₂ from interface 2: O95, 2.7 Å from the defect's centre, with bonds to four Hf", "HSE06": -0.43, "r²SCAN": -0.39, "PBEsol": -0.26}, {"member": "a vacancy of O (built at O99), 3.5 Å into the monoclinic HfO₂ from interface 2: O103, 3.1 Å from the defect's centre, with bonds to four Hf", "HSE06": -0.7, "r²SCAN": -0.65, "PBEsol": -0.57}, {"member": "a vacancy of O (built at O99), 3.5 Å into the monoclinic HfO₂ from interface 2: O119, 2.6 Å from the defect's centre, with bonds to four Hf", "HSE06": -0.4, "r²SCAN": -0.34, "PBEsol": -0.25}, {"member": "a vacancy of O (built at O99), 3.5 Å into the monoclinic HfO₂ from interface 2: O131, 3.2 Å from the defect's centre, with bonds to two Hf", "HSE06": -1.39, "r²SCAN": -1.32, "PBEsol": -1.17}, {"member": "a vacancy of O (built at O51), 5.9 Å into the monoclinic HfO₂ from interface 2: O76, 2.7 Å from the defect's centre, with bonds to four Hf", "HSE06": -0.65, "r²SCAN": -0.58, "PBEsol": -0.47}], "agreement": {"margin": 0.1, "all methods": {"on_each_member's_sign": {"agree": 7, "disagree": 0}, "on_each_pair's_order": {"agree": 16, "disagree": 0, "too_close_to_tell": 5}}, "r²SCAN against HSE06": {"on_each_member's_sign": {"agree": 7, "disagree": 0}, "on_each_pair's_order": {"agree": 16, "disagree": 0, "too_close_to_tell": 5}, "mean_difference": 0.0529, "mean_absolute_difference_as_percent_of_the_mean_size": 6.5, "mean_absolute_difference_in_changes_between_members_as_percent_of_their_mean_size": 3.7}, "PBEsol against HSE06": {"on_each_member's_sign": {"agree": 7, "disagree": 0}, "on_each_pair's_order": {"agree": 16, "disagree": 0, "too_close_to_tell": 5}, "mean_difference": 0.153, "mean_absolute_difference_as_percent_of_the_mean_size": 18.9, "mean_absolute_difference_in_changes_between_members_as_percent_of_their_mean_size": 10.6}}}]}